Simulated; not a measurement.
{"material": "In₀.₁₂₅Al₀.₈₇₅N/In₀.₂₅Al₀.₆₂₅Ga₀.₁₂₅N on GaN(0001)", "family": "junctions of wurtzite nitrides and oxides", "design": {"substrate": "GaN", "face": "0001", "first": "In0.125Al0.875N", "second": "In0.25Al0.625Ga0.125N"}, "junction": "In₀.₁₂₅Al₀.₈₇₅N/In₀.₂₅Al₀.₆₂₅Ga₀.₁₂₅N on GaN(0001)", "substrate": "GaN", "face": "0001", "method": "VASP 6.6.1, with our DFT code for larger cells. Each layer is strained to the substrate's lattice and relaxed in r²SCAN+rVV10. Its band edges are HSE06's, plus the shift that spin–orbit coupling gives the valence edge in r²SCAN. A superlattice of the two, relaxed in r²SCAN, lines them up. An alloy's conduction edge is the centre of its lowest unfolded valley. For the second layer, our DFT code then relaxed the small cell and several random ones of 256 atoms in r²SCAN+rVV10, under the same strain, and calculated their levels in HSE06. The random cells' mean edges take the place of the small cell's. They are lined up with that cell by the mean potential at their atoms. The two programs' energies are matched at the small cell's highest filled and lowest empty levels, and our DFT code's unfolded weights are scaled to match VASP's in the small cell. The superlattice, the spin–orbit shift and the structures that are shown are the small cell's.", "check_against_measurements": {"summary": "Against ten measured wurtzite junctions, all with GaN or ZnO as one side, changes in the barrier for holes were worse than predicting none. That comes from ScAlN on GaN, which missed a second-hand value (Jin et al., 2020, as quoted by Lonergan et al., 2026) by 0.79 eV. Our DFT code gives the same barrier within 0.01, and the cause is unchecked. Scandium was left out of these rules after that was seen. The other nine missed by 0.07 on average, where their measured barriers average only 0.11 and none is over 0.25, so they miss the bar too. Of four barriers for electrons, two came out at about half the measured value, and one at over twice it. Larger barriers are unchecked, and the gaps weren't scored.", "properties": {"barrier for electrons": {"bar": "missed, with only four measured junctions against the six needed, which were 0.18 eV off on barriers that average 0.33", "least_change_taken_as_resolved": "0.35 eV"}, "barrier for holes": {"bar": "missed, with an error in a change of 0.25 eV, or 0.09 without one junction with scandium, where predicting no change has 0.17 and the bar is half of that", "least_change_taken_as_resolved": "0.35 eV"}}, "failed": {"barrier for holes, counting one junction with scandium, which was then left out of the family": "an error in a change of 0.25 eV, against a bar of 0.09 and 0.17 for predicting no change"}}, "limits": "The atoms are at rest and the interfaces abrupt. Each layer is taken as coherent and uniform, whether or not it could be grown so. This method's gaps are mostly too small, by up to about 0.3 eV in cubic III–V compounds, 0.5 in cubic II–VI ones and 0.9 in ZnO, so it can close a narrow gap that is really open. On this polar face the layers' polarisation gives them fields. The barriers are the steps at the interfaces, without those. In the second layer, the small cell lines indium up in a chain, which tends to lift and split its top valence levels. That is why the edges are from larger cells. The splitting and the structures that are shown, the superlattice's too, have the chain, and aren't the random alloy's. The random cells' standard errors are only from the scatter between them, and their edges aren't known to have converged with their size. In the second layer, the highest level of some random cells is a tail state with little of Γ's weight, and their band itself lies lower. The alloy of the first layer has only its small cell. An alloy's small cell can split its top valence bands without any strain, which lifts its valence edge. The small cell also mixes the valleys, so the conduction edge can lie 0.3 eV or more above the cell's lowest level, and is then uncertain by about 0.1. The line-up is the mean over two cuts of the alloy's cell, of which the first is shown. The check against measurements was made without the larger cells, so it doesn't test that step.", "definition": "A barrier is the step in energy that a carrier meets in passing from the first layer into the second, as the mean of the superlattice's two interfaces. For electrons it is the second layer's conduction edge less the first's, and for holes the first layer's valence edge less the second's.", "barriers_eV": {"HSE06": {"electrons": -0.734, "holes": -0.221}, "HSE06 with spin–orbit coupling": {"electrons": -0.734, "holes": -0.22}}, "alignment_as_calculated": "of type I, with both carriers in the second layer, though its smaller barrier is near enough to zero for the method's error to change the type", "fields_along_0001_in_the_superlattices_layers_MV_per_cm": [4.5, -3.2], "first_layer": {"material": "In0.125Al0.875N", "cell": "one special quasirandom structure of 32 atoms", "unstrained_a_by_Vegards_law_A": 3.157, "mean_strain_in_plane_percent": 0.79, "strain_along_growth_axis_percent": -0.35, "mean_tensile_stress_in_plane_GPa": 3.5, "mean_bond_lengths_A": {"Al–N": 1.909, "In–N": 2.1}, "band_gap_eV": {"HSE06": 4.338, "HSE06 with spin–orbit coupling": 4.338}, "HSE06_valleys_above_conduction_edge_eV": {"Γ": [0.0], "U": [1.48, 1.49, 1.48], "K": [1.84], "M": [2.26, 2.24, 2.26]}, "r2SCAN_splitting_of_top_two_valence_bands_by_strain_and_the_cells_low_symmetry_eV": 0.122, "structure_before_relaxing": {"cell_A": [[6.364, 0.0, 0.0], [-3.182, 5.511, 0.0], [0.0, 0.0, 10.078]], "symbols": ["In", "N", "Al", "N", "Al", "N", "Al", "N", "Al", "N", "In", "N", "Al", "N", "Al", "N", "Al", "N", "Al", "N", "Al", "N", "Al", "N", "Al", "N", "Al", "N", "Al", "N", "Al", "N"], "positions_A": [[0.0, 1.837, 1.26], [0.0, 1.837, 3.149], [1.591, 0.919, 3.779], [1.591, 0.919, 0.63], [0.0, 1.837, 6.299], [0.0, 1.837, 8.189], [1.591, 0.919, 8.818], [1.591, 0.919, 5.669], [-1.591, 4.593, 1.26], [-1.591, 4.593, 3.149], [0.0, 3.674, 3.779], [0.0, 3.674, 0.63], [-1.591, 4.593, 6.299], [-1.591, 4.593, 8.189], [0.0, 3.674, 8.818], [0.0, 3.674, 5.669], [3.182, 1.837, 1.26], [3.182, 1.837, 3.149], [4.773, 0.919, 3.779], [4.773, 0.919, 0.63], [3.182, 1.837, 6.299], [3.182, 1.837, 8.189], [4.773, 0.919, 8.818], [4.773, 0.919, 5.669], [1.591, 4.593, 1.26], [1.591, 4.593, 3.149], [3.182, 3.674, 3.779], [3.182, 3.674, 0.63], [1.591, 4.593, 6.299], [1.591, 4.593, 8.189], [3.182, 3.674, 8.818], [3.182, 3.674, 5.669]]}, "structure_after_relaxing": {"cell_A": [[6.364, 0.0, 0.0], [-3.182, 5.511, 0.0], [0.0, 0.0, 10.091]], "symbols": ["In", "N", "Al", "N", "Al", "N", "Al", "N", "Al", "N", "In", "N", "Al", "N", "Al", "N", "Al", "N", "Al", "N", "Al", "N", "Al", "N", "Al", "N", "Al", "N", "Al", "N", "Al", "N"], "positions_A": [[-0.0, 1.823, 1.212], [-0.0, 1.698, 3.331], [1.598, 0.904, 3.81], [1.73, 0.857, 0.556], [-0.0, 1.807, 6.335], [-0.0, 1.82, 8.252], [1.617, 0.911, 8.773], [1.601, 0.899, 5.729], [-1.598, 4.612, 1.183], [-1.717, 4.679, 3.086], [0.0, 3.72, 3.814], [0.0, 3.822, 0.577], [-1.614, 4.589, 6.344], [-1.616, 4.591, 8.229], [0.0, 3.694, 8.759], [-0.0, 3.671, 5.941], [3.182, 1.826, 1.23], [3.182, 1.835, 3.18], [4.766, 0.904, 3.81], [4.634, 0.857, 0.556], [3.182, 1.84, 6.282], [3.182, 1.85, 8.177], [4.747, 0.911, 8.773], [4.763, 0.899, 5.729], [1.598, 4.612, 1.183], [1.717, 4.679, 3.086], [3.182, 3.693, 3.738], [3.182, 3.661, 0.63], [1.614, 4.589, 6.344], [1.616, 4.591, 8.229], [3.182, 3.663, 8.812], [3.182, 3.676, 5.674]]}}, "second_layer": {"material": "In0.25Al0.625Ga0.125N", "cell": "one special quasirandom structure of 32 atoms, and 12 random cells of 256 for its edges", "unstrained_a_by_Vegards_law_A": 3.222, "mean_strain_in_plane_percent": -1.24, "strain_along_growth_axis_percent": 1.15, "mean_tensile_stress_in_plane_GPa": -4.6, "mean_bond_lengths_A": {"Al–N": 1.905, "Ga–N": 1.951, "In–N": 2.096}, "band_gap_eV": {"HSE06": 3.384, "HSE06 with spin–orbit coupling": 3.385}, "standard_errors_of_the_random_cells_mean_eV": {"valence_edge": 0.013, "conduction_edge": 0.004, "gap": 0.016}, "small_cells_HSE06_valleys_above_its_own_conduction_edge_eV": {"Γ": [0.0], "U": [1.9, 1.97, 1.91], "K": [2.38], "M": [2.84, 2.82, 2.78]}, "small_cells_r2SCAN_splitting_of_top_two_valence_bands_by_strain_and_its_low_symmetry_eV": 0.14, "small_cells_own_highest_level_above_the_valence_edge_eV": 0.1, "structure_before_relaxing": {"cell_A": [[6.364, 0.0, 0.0], [-3.182, 5.511, 0.0], [0.0, 0.0, 10.442]], "symbols": ["In", "N", "Al", "N", "Al", "N", "Al", "N", "Al", "N", "In", "N", "Ga", "N", "Al", "N", "In", "N", "Al", "N", "Al", "N", "Al", "N", "Al", "N", "Ga", "N", "In", "N", "Al", "N"], "positions_A": [[0.0, 1.837, 1.305], [0.0, 1.837, 3.263], [1.591, 0.919, 3.916], [1.591, 0.919, 0.653], [0.0, 1.837, 6.526], [0.0, 1.837, 8.484], [1.591, 0.919, 9.137], [1.591, 0.919, 5.874], [-1.591, 4.593, 1.305], [-1.591, 4.593, 3.263], [0.0, 3.674, 3.916], [0.0, 3.674, 0.653], [-1.591, 4.593, 6.526], [-1.591, 4.593, 8.484], [0.0, 3.674, 9.137], [0.0, 3.674, 5.874], [3.182, 1.837, 1.305], [3.182, 1.837, 3.263], [4.773, 0.919, 3.916], [4.773, 0.919, 0.653], [3.182, 1.837, 6.526], [3.182, 1.837, 8.484], [4.773, 0.919, 9.137], [4.773, 0.919, 5.874], [1.591, 4.593, 1.305], [1.591, 4.593, 3.263], [3.182, 3.674, 3.916], [3.182, 3.674, 0.653], [1.591, 4.593, 6.526], [1.591, 4.593, 8.484], [3.182, 3.674, 9.137], [3.182, 3.674, 5.874]]}, "structure_after_relaxing": {"cell_A": [[6.364, 0.0, 0.0], [-3.182, 5.511, 0.0], [0.0, 0.0, 10.483]], "symbols": ["In", "N", "Al", "N", "Al", "N", "Al", "N", "Al", "N", "In", "N", "Ga", "N", "Al", "N", "In", "N", "Al", "N", "Al", "N", "Al", "N", "Al", "N", "Ga", "N", "In", "N", "Al", "N"], "positions_A": [[0.012, 1.807, 1.306], [0.01, 1.697, 3.424], [1.58, 0.903, 4.015], [1.602, 0.777, 0.45], [-0.013, 1.819, 6.591], [-0.009, 1.831, 8.522], [1.593, 0.907, 9.081], [1.589, 0.941, 5.948], [-1.606, 4.619, 1.224], [-1.682, 4.728, 3.145], [-0.011, 3.719, 3.932], [-0.009, 3.803, 0.622], [-1.605, 4.581, 6.613], [-1.605, 4.574, 8.565], [-0.017, 3.672, 9.186], [-0.094, 3.58, 6.035], [3.168, 1.82, 1.341], [3.174, 1.791, 3.473], [4.786, 0.921, 3.985], [4.76, 0.797, 0.498], [3.199, 1.839, 6.534], [3.185, 1.847, 8.481], [4.763, 0.917, 9.135], [4.78, 1.04, 5.882], [1.604, 4.616, 1.216], [1.686, 4.715, 3.162], [3.198, 3.713, 3.898], [3.189, 3.791, 0.6], [1.621, 4.588, 6.622], [1.59, 4.573, 8.721], [3.189, 3.668, 9.189], [3.286, 3.59, 5.848]]}}, "superlattice_before_relaxing": {"cell_A": [[6.364, 0.0, 0.0], [-3.182, 5.511, 0.0], [0.0, 0.0, 30.861]], "symbols": ["In", "N", "Al", "N", "Al", "N", "Al", "N", "Al", "N", "In", "N", "Al", "N", "Al", "N", "Al", "N", "Al", "N", "Al", "N", "Al", "N", "Al", "N", "Al", "N", "Al", "N", "Al", "N", "In", "N", "Al", "N", "Al", "N", "In", "N", "Al", "N", "Al", "N", "Al", "N", "Al", "N", "In", "N", "Al", "N", "Al", "N", "Al", "N", "Al", "N", "In", "N", "Ga", "N", "Al", "N", "In", "N", "Al", "N", "Al", "N", "Al", "N", "Al", "N", "Ga", "N", "In", "N", "Al", "N", "In", "N", "Al", "N", "Al", "N", "In", "N", "In", "N", "Al", "N", "Al", "N", "Ga", "N"], "positions_A": [[-0.0, 1.823, 1.212], [-0.0, 1.698, 3.331], [1.598, 0.904, 3.81], [1.73, 0.857, 0.556], [-0.0, 1.807, 6.335], [-0.0, 1.82, 8.252], [1.617, 0.911, 8.773], [1.601, 0.899, 5.729], [-1.598, 4.612, 1.183], [-1.717, 4.679, 3.086], [-0.0, 3.72, 3.814], [-0.0, 3.822, 0.577], [-1.614, 4.589, 6.344], [-1.616, 4.591, 8.229], [-0.0, 3.694, 8.759], [-0.0, 3.671, 5.941], [3.182, 1.826, 1.23], [3.182, 1.835, 3.18], [4.766, 0.904, 3.81], [4.634, 0.857, 0.556], [3.182, 1.84, 6.282], [3.182, 1.85, 8.177], [4.747, 0.911, 8.773], [4.763, 0.899, 5.729], [1.598, 4.612, 1.183], [1.717, 4.679, 3.086], [3.182, 3.693, 3.738], [3.182, 3.661, 0.63], [1.614, 4.589, 6.344], [1.616, 4.591, 8.229], [3.182, 3.663, 8.812], [3.182, 3.676, 5.674], [-0.0, 1.823, 11.303], [-0.0, 1.698, 13.422], [1.598, 0.904, 13.901], [1.73, 0.857, 10.647], [-1.598, 4.612, 11.274], [-1.717, 4.679, 13.177], [-0.0, 3.72, 13.905], [-0.0, 3.822, 10.668], [3.182, 1.826, 11.321], [3.182, 1.835, 13.271], [4.766, 0.904, 13.901], [4.634, 0.857, 10.647], [1.598, 4.612, 11.274], [1.717, 4.679, 13.177], [3.182, 3.693, 13.83], [3.182, 3.661, 10.722], [0.012, 1.807, 16.442], [0.01, 1.697, 18.56], [1.58, 0.903, 19.151], [1.602, 0.777, 15.586], [-0.013, 1.819, 21.728], [-0.009, 1.831, 23.659], [1.593, 0.907, 24.217], [1.589, 0.941, 21.085], [-1.606, 4.619, 16.361], [-1.682, 4.728, 18.281], [-0.011, 3.719, 19.068], [-0.009, 3.803, 15.759], [-1.605, 4.581, 21.75], [-1.605, 4.574, 23.701], [-0.017, 3.672, 24.322], [-0.094, 3.58, 21.172], [3.168, 1.82, 16.477], [3.174, 1.791, 18.61], [4.786, 0.921, 19.121], [4.76, 0.797, 15.635], [3.199, 1.839, 21.67], [3.185, 1.847, 23.618], [4.763, 0.917, 24.271], [4.78, 1.04, 21.018], [1.604, 4.616, 16.353], [1.686, 4.715, 18.298], [3.198, 3.713, 19.035], [3.189, 3.791, 15.737], [1.621, 4.588, 21.759], [1.59, 4.573, 23.858], [3.189, 3.668, 24.325], [3.286, 3.59, 20.985], [0.012, 1.807, 26.925], [0.01, 1.697, 29.043], [1.58, 0.903, 29.634], [1.602, 0.777, 26.069], [-1.606, 4.619, 26.843], [-1.682, 4.728, 28.764], [-0.011, 3.719, 29.551], [-0.009, 3.803, 26.242], [3.168, 1.82, 26.96], [3.174, 1.791, 29.092], [4.786, 0.921, 29.604], [4.76, 0.797, 26.117], [1.604, 4.616, 26.836], [1.686, 4.715, 28.781], [3.198, 3.713, 29.518], [3.189, 3.791, 26.22]]}, "superlattice_after_relaxing": {"cell_A": [[6.364, 0.0, 0.0], [-3.182, 5.511, 0.0], [0.0, 0.0, 30.861]], "symbols": ["In", "N", "Al", "N", "Al", "N", "Al", "N", "Al", "N", "In", "N", "Al", "N", "Al", "N", "Al", "N", "Al", "N", "Al", "N", "Al", "N", "Al", "N", "Al", "N", "Al", "N", "Al", "N", "In", "N", "Al", "N", "Al", "N", "In", "N", "Al", "N", "Al", "N", "Al", "N", "Al", "N", "In", "N", "Al", "N", "Al", "N", "Al", "N", "Al", "N", "In", "N", "Ga", "N", "Al", "N", "In", "N", "Al", "N", "Al", "N", "Al", "N", "Al", "N", "Ga", "N", "In", "N", "Al", "N", "In", "N", "Al", "N", "Al", "N", "In", "N", "In", "N", "Al", "N", "Al", "N", "Ga", "N"], "positions_A": [[-0.002, 1.776, 1.226], [-0.001, 1.698, 3.335], [1.597, 0.915, 3.825], [1.729, 0.819, 0.542], [0.0, 1.815, 6.329], [0.001, 1.826, 8.228], [1.615, 0.917, 8.758], [1.603, 0.909, 5.723], [-1.617, 4.614, 1.26], [-1.734, 4.689, 3.129], [-0.001, 3.722, 3.803], [-0.001, 3.821, 0.793], [-1.612, 4.596, 6.334], [-1.616, 4.599, 8.203], [0.001, 3.7, 8.73], [-0.0, 3.677, 5.924], [3.182, 1.812, 1.204], [3.182, 1.838, 3.161], [4.767, 0.915, 3.826], [4.633, 0.817, 0.537], [3.182, 1.843, 6.287], [3.182, 1.853, 8.164], [4.75, 0.917, 8.757], [4.76, 0.909, 5.724], [1.615, 4.614, 1.259], [1.733, 4.69, 3.129], [3.182, 3.69, 3.77], [3.181, 3.679, 0.635], [1.612, 4.596, 6.334], [1.617, 4.599, 8.203], [3.183, 3.67, 8.784], [3.182, 3.674, 5.678], [0.0, 1.843, 11.279], [0.002, 1.722, 13.391], [1.606, 0.885, 13.802], [1.727, 0.864, 10.621], [-1.594, 4.608, 11.227], [-1.707, 4.657, 13.107], [0.004, 3.746, 13.924], [0.001, 3.829, 10.615], [3.184, 1.838, 11.283], [3.185, 1.849, 13.216], [4.763, 0.885, 13.809], [4.639, 0.863, 10.62], [1.597, 4.609, 11.228], [1.713, 4.66, 13.108], [3.184, 3.709, 13.788], [3.183, 3.666, 10.673], [0.008, 1.727, 16.469], [0.009, 1.681, 18.598], [1.578, 0.903, 19.187], [1.633, 0.725, 15.65], [-0.013, 1.826, 21.736], [-0.009, 1.838, 23.661], [1.588, 0.913, 24.213], [1.59, 0.945, 21.113], [-1.624, 4.6, 16.467], [-1.707, 4.723, 18.363], [-0.011, 3.706, 19.058], [0.006, 3.786, 16.069], [-1.599, 4.583, 21.755], [-1.602, 4.582, 23.703], [-0.019, 3.676, 24.307], [-0.097, 3.579, 21.174], [3.182, 1.821, 16.488], [3.176, 1.782, 18.635], [4.789, 0.924, 19.167], [4.74, 0.725, 15.663], [3.195, 1.836, 21.698], [3.182, 1.849, 23.633], [4.766, 0.923, 24.257], [4.775, 1.047, 21.055], [1.633, 4.598, 16.482], [1.711, 4.714, 18.394], [3.202, 3.692, 19.102], [3.184, 3.797, 15.735], [1.61, 4.588, 21.755], [1.586, 4.58, 23.855], [3.188, 3.678, 24.3], [3.285, 3.582, 21.037], [0.005, 1.821, 26.919], [-0.0, 1.716, 29.062], [1.606, 0.9, 29.534], [1.591, 0.789, 26.066], [-1.61, 4.621, 26.804], [-1.691, 4.718, 28.717], [0.0, 3.762, 29.519], [-0.013, 3.808, 26.221], [3.169, 1.845, 26.902], [3.179, 1.825, 29.028], [4.755, 0.897, 29.525], [4.766, 0.81, 26.101], [1.604, 4.62, 26.781], [1.688, 4.713, 28.705], [3.179, 3.733, 29.493], [3.189, 3.807, 26.181]]}, "run_times": ["r²SCAN+rVV10 relaxation of the 32-atom cell in our DFT code (32 atoms): 21 s on 16 vCPUs (Intel Xeon).", "HSE06 levels of the 32-atom cell in our DFT code (32 atoms): 28 s on 16 vCPUs (Intel Xeon).", "r²SCAN+rVV10 relaxation of a random cell of 256 atoms in our DFT code, 12 runs (256 atoms): 125 to 419 s each on 32 vCPUs (AMD EPYC, Intel Xeon).", "HSE06 levels of a random cell of 256 atoms in our DFT code, 6 runs (256 atoms): 114 to 292 s each on 32 vCPUs (AMD EPYC, Intel Xeon).", "HSE06 levels of a random cell of 256 atoms in our DFT code, 6 runs (256 atoms): 14 to 18 s each on one H100."]}